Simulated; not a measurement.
{"compound": "Cr(C9H10O)(CO)3", "formula": "C12H10CrO4", "g_per_mol": 270.2, "ligands_with_charges_guessed_from_their_bond_lengths": {"C9H10O": "CC1COc2ccccc21, bound by 6 C", "CO": "[C-]#[O+], bound by 1 C"}, "crystal": "The start is a measured structure (at 293 K, Hechun Lin et al., 2006, doi:10.1021/jo060154i; COD 4021634). As it's used here, it's in C2/c and is made of molecules, with 8 C12H10CrO4 in a primitive cell.", "method": "Plane-wave PAW DFT in VASP 6.6.1, at 520 eV, without spin–orbit coupling. rev-vdW-DF2 relaxed the crystal, with its cell and in its starting symmetry unless a mode at Γ proved clearly unstable, and the free molecule. r²SCAN-D4, r²SCAN+rVV10 and, in all but the dearest crystals, PBE0-D4 are single points on those structures. The compound is taken to stay this crystal and to evaporate whole: melting, other crystal forms, the loss of a ligand and decomposition weren't calculated, so a value doesn't show that it can be sublimed. Each molecule is in a cube that keeps it over 9 Å from its images, with a dipole correction. The crystal's k-mesh is 2×1×1 for its energies, in a primitive cell of 7.4×14.8×21.4 Å, and repeats over at least 10.5 Å for its relaxation. PBE0's exact exchange is cut off at 7 Å in both phases. No larger or smaller molecule was tried in the vapour. Its vibrations weren't calculated, so it has no vapour pressure, and the crystal's stability is untested.", "known_errors": ["In a check against measurements, rev-vdW-DF2 met our marks for enthalpies and temperatures, but missed our mark for changes between like compounds. They're mostly halides, carbonyls, cyclopentadienyls and β-diketonates, with no amide or alkoxide. Some vibrations, single points and gases' shapes were redone after its first scores.", "On 69 measured crystals the enthalpy's mean error was 13% in rev-vdW-DF2, 13% in r²SCAN-D4, 19% in r²SCAN+rVV10 and 11% in PBE0-D4, with biases of +8%, +3%, +17% and +3%. Part of that is the measurements', as two of one compound differ by 13% on average, in the 39 that have several. In rev-vdW-DF2 the change between 92 like pairs was off by 14 kJ/mol (81% of its mean size), with the right sign in 40 of the 53 changes of 10 kJ/mol or more.", "On 29, the kelvins at which a measured pressure is reached were off by 8%, 12%, 8% and 12%, in that order of methods, and the pressures by a mean 1.0, 1.6, 1.0 and 1.7 powers of ten. For the 16 metal-organics, hypothetical packings included, log10 of the calculated pressure over the measured one averaged +1.2, +1.9, +0.1 and +2.4, and 9 M(acac)3's entropies of sublimation were 12 to 20% too high, which r²SCAN+rVV10's high enthalpies offset.", "Hypothetical packings were off by 24% in 25 enthalpies and 15% in 6 temperatures, in rev-vdW-DF2. The worst temperature, ZrBr4's, was off by -44%.", "A second DFT program, our DFT code, repeated 44 early crystals' static energies on the same structures. It differed by a mean 1.5% in r²SCAN+rVV10, but was always lower in rev-vdW-DF2: by 4 to 7% for compounds with carbon, and by up to 18% for halides.", "In small crystals, 680 eV (six tested) or finer grids (five) moved the static energies by 0.6% at most. Another 3 Å on the least vacuum and the mesh's least repeat (eleven) moved them by up to 0.3%, or 2% in SbI3. A larger cell for the vibrations moved six crystals' entropies by up to 1.6%, and their lowest optical modes by up to 7%, but in 39 whose first cell had forces of over 0.04 eV/Å it moved the entropy by up to 6%, and in 17 of those a low mode by 10 to 58%. ", "For a random 30 early molecules of over 35 atoms, a longer search of the gas's shapes, from another seed, gained at most 0.6 kJ/mol (0.3% of the static energy). "], "spin": {"net_unpaired_electrons": "0", "about": "No other spin of the crystal's own molecule was calculated."}, "sublimation": [{"change": "Cr(C9H10O)(CO)3, crystal → Cr(C9H10O)(CO)3, gas", "static_energy_kJ_per_mol": {"rev-vdW-DF2": 112.6, "r²SCAN-D4": 107.8, "r²SCAN+rVV10": 119.7, "PBE0-D4": 106.1, "range": "13.6 kJ/mol, 12% of their mean size"}, "enthalpy_at_298_K_kJ_per_mol_guessed_as_2RT_less": {"rev-vdW-DF2": 107.6, "r²SCAN-D4": 102.9, "r²SCAN+rVV10": 114.8, "PBE0-D4": 101.2, "range": "13.6 kJ/mol, 13% of their mean size"}}], "parts_of_the_first_static_energy_kJ_per_mol": {"parting_the_rigid_molecules_in_rev-vdW-DF2": 115.5, "their_relaxing_in_the_gas_in_rev-vdW-DF2": -2.9, "the_D4_term_of_r²SCAN-D4": 57.5, "the_D4_term_of_PBE0-D4": 95.4}, "in_rev-vdW-DF2": {"mean_bonds_Å": {"measured": {"Cr–C": 2.089}, "relaxed_crystal": {"Cr–C": 2.099}, "gas": {"Cr–C": 2.091}}, "crystal": {"density_g_per_cm3": 1.616, "short_contacts_between_molecules_Å": {"O···H": 2.18, "C···H": 2.5, "H···H": 1.94, "Cr···C": 4.3}, "space_group": "C2/c", "hall_symbol": "-C 2yc", "cell_Å_and_degrees": [28.562, 7.431, 21.376, 90.0, 101.715, 90.0], "fractional_sites": "Cr 0.6451 0.5570 0.9258; Cr 0.6606 0.0657 0.6678; O 0.7125 0.8705 0.9462; O 0.5645 0.8055 0.8707; O 0.6694 0.5100 0.7970; O 0.5488 0.4607 0.9856; O 0.6717 0.0361 0.8097; O 0.7253 0.3877 0.6856; O 0.5771 0.3061 0.6715; O 0.5699 0.9559 0.5504; C 0.6859 0.7476 0.9379; C 0.5963 0.7084 0.8922; C 0.6593 0.5305 0.8471; C 0.5461 0.2403 0.8289; C 0.5204 0.3786 0.9270; C 0.5534 0.2449 0.9016; C 0.6808 0.4591 0.0208; C 0.6880 0.3326 0.9741; C 0.6340 0.5104 0.0269; C 0.6483 0.2585 0.9309; C 0.5954 0.4296 0.9850; C 0.6019 0.3078 0.9365; C 0.6681 0.0483 0.7542; C 0.7000 0.2618 0.6790; C 0.6101 0.2119 0.6697; C 0.5608 0.7448 0.7052; C 0.5398 0.8767 0.5919; C 0.5718 0.7464 0.6382; C 0.7017 0.9684 0.5980; C 0.7078 0.8438 0.6491; C 0.6554 0.0138 0.5626; C 0.6671 0.7686 0.6680; C 0.6161 0.9299 0.5805; C 0.6210 0.8115 0.6333; H 0.5513 0.3752 0.8099; H 0.5097 0.1946 0.8076; H 0.5716 0.1471 0.8136; H 0.5093 0.4889 0.8927; H 0.9887 0.8182 0.9402; H 0.5483 0.1080 0.9194; H 0.7116 0.5199 0.0522; H 0.7240 0.2995 0.9684; H 0.6283 0.6085 0.0627; H 0.6541 0.1664 0.8935; H 0.5657 0.8800 0.7268; H 0.5845 0.6504 0.7363; H 0.5236 0.7023 0.7035; H 0.5274 0.9886 0.6183; H 0.5091 0.8129 0.5605; H 0.5677 0.6083 0.6186; H 0.7329 0.0336 0.5857; H 0.7435 0.8141 0.6765; H 0.6504 0.1095 0.5231; H 0.6717 0.6790 0.7093"}, "gas": {"Cr(C9H10O)(CO)3": {"search": "The learned potential OrbMol-v2 relaxed 40 shaken starts, with any groups turned, and no other isomer tried. DFT relaxed the shape that it has in the crystal's start, and the potential's lowest. The second ended lower, by 0.4 kJ/mol. One ring was then turned halfway to its next atom and it was relaxed again, which lowered it by 0.3 kJ/mol.", "ligand_atoms_at_bonding_distance": "Cr has 9 C", "dipole_D": 6.37, "structure_Å": "Cr 0.489 0.482 -0.214; O 1.813 -1.257 1.845; O 0.105 2.580 1.894; O 3.148 1.742 -0.807; O -0.669 -2.620 -0.310; C 1.304 -0.572 1.041; C 0.259 1.761 1.071; C 2.113 1.246 -0.573; C -2.541 -0.474 2.079; C -1.479 -2.497 0.910; C -2.326 -1.213 0.762; C 0.191 0.319 -2.372; C -0.767 1.232 -1.864; C 0.288 -1.011 -1.881; C -1.601 0.844 -0.781; C -0.613 -1.385 -0.867; C -1.531 -0.476 -0.289; H -1.573 -0.200 2.527; H -3.097 -1.100 2.793; H -3.121 0.449 1.927; H -0.779 -2.412 1.758; H -2.066 -3.419 1.000; H -3.311 -1.469 0.323; H 0.883 0.649 -3.147; H -0.798 2.254 -2.239; H 1.037 -1.708 -2.254; H -2.286 1.567 -0.333"}}}, "run_times": ["r²SCAN single point on a molecule, to choose its spin, in VASP (27 atoms): 71 s on 16 vCPUs (AMD EPYC).", "rev-vdW-DF2 relaxation of a crystal and its cell in VASP, 2 runs (216 atoms): 5,612 to 11,008 s each on 32 vCPUs (AMD EPYC, Intel Xeon).", "single points on a crystal, up to r²SCAN+rVV10, in VASP (216 atoms): 1,243 s on 32 vCPUs (AMD EPYC).", "single points on a crystal, up to PBE0, in VASP (216 atoms): 5,264 s on 32 vCPUs (AMD EPYC).", "rev-vdW-DF2 single point on a molecule in its crystal's shape, in VASP, 2 runs (27 atoms): 106 to 138 s each on 16 vCPUs (AMD EPYC, Intel Xeon).", "a search of a molecule's shapes, with the learned potential OrbMol-v2 (27 atoms): 142 s on 8 vCPUs (AMD EPYC).", "rev-vdW-DF2 relaxation of a molecule in VASP, 3 runs (27 atoms): 1,090 to 1,568 s each on 16 vCPUs (AMD EPYC).", "single points on a molecule, up to r²SCAN+rVV10, in VASP (27 atoms): 545 s on 16 vCPUs (AMD EPYC).", "single points on a molecule, up to PBE0, in VASP (27 atoms): 271 s on 16 vCPUs (AMD EPYC)."]}